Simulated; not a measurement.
{"subject": "A step of wet etching: the Si–Sb bond of SiH₂(OH)–SbH₂, attacked in water by HF with H₃O⁺, with 3 further water molecules", "context": "The cluster is a free molecule that stands for one site of antimony-doped silicon, with no lattice to hold it. The etchant is met in acidified HF. Clusters and etchants are crossed systematically, so this needn't be a workable etch, and one step's rate isn't a film's etch rate.", "cluster_smiles": "O[SiH2:1][SbH2:2]", "etchant_smiles": "[FH:3].[OH3+]", "numbered_atoms": "1 is the centre, 2 leaves it, and 3 or an atom like it attacks. Protons on N, O, S and halogens are free to move, so the names are of the starting forms.", "total_charge": 1, "method": {"search": "A learned potential (OrbMol-v2), with a correction for the solvent that we fitted to DFT, searched at random for the complexes, intermediates and saddles, with protons passing directly or by way of the other molecules. It kept only paths on which the named etchant breaks the named bond, though a water may bind the centre too, and which leave the cluster's other bonds whole. So an attack by another of the molecules, on another bond or on a capping group may be faster. Most of that search ran on a quicker network that we taught to copy the potential, which then refined the lowest. All structures are closed shells, so no path by way of radicals, or of the solid's own electrons and holes, was searched.", "structures_and_vibrations": "B3LYP-D4 in PySCF, in a C-PCM continuum of water with SMD's radii (but at least 2 Å for metals), then converged the lowest candidates, followed each saddle downhill to both its ends by relaxations in short steps, and gave the vibrations, by differences of its forces. Its basis is def2-SVP on H to F, and def2-TZVP on heavier atoms without the main groups' f functions, with diffuse functions on N, chalcogens and halogens. Every structure, vibration and energy here is from DFT or beyond. ", "energies": "Final energies are single points by PySCF, in the def2-TZVPD basis with density fitting, in SMD's continuum of water at 25 °C, with SMD18's radii for Br and I and at least 2 Å for each metal. Elements past Kr have def2's scalar-relativistic core potentials, and there is no other relativity, no spin–orbit coupling and no counterpoise correction. The second continuum is C-PCM, with 1.2 times the van der Waals radii (1.32 Å for H, and at least 2.4 Å for metals) and no surface tensions. The values in a vacuum are on the same structures. There most ions with two or more negative charges don't bind their last electrons, which only the basis holds in. CCSD(T) is a composite estimate of its basis limit in a vacuum, with ωB97M-V's solvation energy added: Hartree–Fock in quadruple zeta, MP2's correlation extrapolated from triple and quadruple zeta (both by PySCF), and Psi4's DLPNO-CCSD(T) less its local MP2 in triple zeta, with its normal cut-offs, but for a tight one on pairs and looser ones on triples. The bases are jun-cc-pV(n+d)Z for H, B to F and Al to Cl, cc-pwCVnZ for the d block, and aug-cc-pwCVnZ less its highest diffuse shell for the heavier p block, with core potentials from Cu on. The d block's outer cores and the heavier p block's d shells are correlated, and other cores are frozen. On 14 small reactions of ours, the local approximation was 0.014 eV (0.6% of their mean size) from canonical CCSD(T) on average, and at most 0.04 eV (3%), and bound every complex a little too weakly.", "charges_and_bond_orders": "Charges, Wiberg's bond orders (both in intrinsic atomic orbitals) and frontier levels are ωB97M-V's in SMD. Atoms are numbered by their lines in that point's own structure, and angles are in degrees.", "free_energies": "A free energy adds to each method's energy the zero-point and thermal terms of a rigid rotor and harmonic oscillator, with Grimme's free-rotor entropy for soft modes, at 1 mol/L. Each state is the lowest arrangement that was found for it, with no symmetry number or entropy of conformers, so values are for one bond. Changes of conformer and of hydrogen bonds, the moves of protons away from an intermediate's centre or within the reactants' and products' complexes, and a metal's uptake of water are all taken to be fast.", "barriers_and_rates": "The barrier is the largest rise in free energy along the path, from the separate reactants, their complex, or any intermediate that is reached before that rise's top. B3LYP-D4, with estimated thermal terms, judges which minima off the path are so reached. But where such a minimum seemed deep enough to raise the barrier, and its way in lay within about 30 kJ/mol of that top, ωB97M-V at 25 °C settles it for all methods. Every method's barrier is along the path that is lowest by ωB97M-V, which needn't be its own lowest. Rates are Eyring's, with no tunnelling or recrossing. The continuum is that of pure water at 25 °C at every temperature, which is a rough stand-in for a hot or concentrated bath, and its own entropy is counted in the energy. Bringing molecules together costs a gas's entropy here, so a barrier from the separate reactants probably grows too fast with temperature, by roughly 15 kJ/mol in 100 K, and these rates give no reliable activation energy."}, "known_errors": "These calculations missed their check against measurements, in every method. On 31 measured rates of molecules in water, ωB97M-V's barriers are 13 kJ/mol (17%) off on average, which is over a hundredfold in rate. It orders 49 of 53 clearly different pairs of molecules' rates rightly, but its differences are about as far off as the measured ones are large. Against 19 etch rates of Si, Ge and their compounds, each taken as one site's barrier, it's 27 kJ/mol (30%) off, and orders only 16 of 21 clear pairs rightly, so it doesn't predict selectivities. Its 22 activation energies are 30 kJ/mol (51%) too low on average. No molecule tested an oxidation, fluoride's attack on Si, or any bond of Si or Ge but Si–O, and nothing tested HfO₂, ZrO₂, a low-k film or any III–V compound but AlN. In our own tests, three new searches in place of the one, with an earlier and less thorough way of following them up, moved 102 barriers by 4 kJ/mol (6%) on average, 13 of them by over 10, and by at most 26. Converging and vibrating the structures again in a triple-zeta basis on every atom moved 21 smaller cases' barriers by 1.2 kJ/mol (1.4%) on average, and by at most 4. The forces leave out the grid's response. Adding it, on a finer grid, moved 34 structures' free energies by 0.3 kJ/mol on average (0.4% of a typical barrier), and by at most 3.", "separate_reactants": {"about": "The zero of every level is the cluster alone at 1 mol/L, and the etchant together with its waters at 1 mol/L, each in the continuum. That leaves out the coming together of HF and H₃O⁺ from a dilute bath, whose free energy is +21 kJ/mol by ωB97M-V at 1 mol/L, from three waters round each.", "cluster": {"centre": "Si2", "centre's_charge": 0.86, "centre's_neighbours": [{"atoms": "Si2–Sb3", "group": "SbH₂, which leaves", "length_ang": 2.596, "bond_order": 0.99, "charge": 0.19}, {"atoms": "Si2–O1", "group": "OH", "length_ang": 1.67, "bond_order": 0.74, "charge": -0.91, "hydrogen_bonds_accepted": 0, "angle_from_the_leaving_atom": 115}, {"atoms": "Si2–H5", "group": "H", "length_ang": 1.489, "bond_order": 0.9, "charge": -0.18, "angle_from_the_leaving_atom": 109}, {"atoms": "Si2–H6", "group": "H", "length_ang": 1.483, "bond_order": 0.92, "charge": -0.16, "angle_from_the_leaving_atom": 111}], "highest_filled_eV": -8.729, "lowest_empty_eV": 1.001}, "etchant_with_its_waters": {"molecules": "HF + H₃O⁺ + 3 H₂O", "highest_filled_eV": -12.274, "imaginary_modes_counted_as_real_per_cm": ["30i"]}}, "mechanism": "associative: the centre takes a new group, and the bond breaks afterwards", "lowest_path_found": [{"point": "the reactants' complex", "molecules": "SbSiH₅O + HF + H₃O⁺ + 3 H₂O", "free_energy_at_25_C_kJ_per_mol": {"ωB97M-V": 18.8, "PBE0-D3(BJ)": 14.0, "r²SCAN-D4": 17.8, "LC-ωPBE-D3(BJ)": 18.5, "ωB97M-V in C-PCM": 24.6}, "energy_without_thermal_terms_by_ωB97M-V_kJ_per_mol": -36.7, "centre": "Si2", "centre's_charge": 0.84, "centre's_neighbours": [{"atoms": "Si2–Sb3", "group": "SbH₂, which leaves", "length_ang": 2.598, "bond_order": 0.99, "charge": 0.22}, {"atoms": "Si2–O1", "group": "OH", "length_ang": 1.673, "bond_order": 0.72, "charge": -0.88, "hydrogen_bonds_accepted": 1, "angle_from_the_leaving_atom": 114}, {"atoms": "Si2–H10", "group": "H", "length_ang": 1.483, "bond_order": 0.93, "charge": -0.15, "angle_from_the_leaving_atom": 111}, {"atoms": "Si2–H11", "group": "H", "length_ang": 1.488, "bond_order": 0.91, "charge": -0.17, "angle_from_the_leaving_atom": 109}], "imaginary_modes_counted_as_real_per_cm": ["6i"]}, {"point": "saddle 1", "what": "Between the two ends of its descents, Si2–F4 forms and H17 moves from F4 to O5.", "unstable_mode_per_cm": "213i", "that_mode_mostly_changes": ["Si2–F4", "F4–H17", "O5–H17"], "free_energy_at_25_C_kJ_per_mol": {"ωB97M-V": 67.5, "PBE0-D3(BJ)": 71.0, "r²SCAN-D4": 68.0, "LC-ωPBE-D3(BJ)": 72.6, "ωB97M-V in C-PCM": 81.8}, "energy_without_thermal_terms_by_ωB97M-V_kJ_per_mol": -5.4, "centre": "Si2", "centre's_charge": 0.88, "centre's_neighbours": [{"atoms": "Si2–Sb3", "group": "SbH₂, which leaves", "length_ang": 2.599, "bond_order": 0.98, "charge": 0.18}, {"atoms": "Si2–O1", "group": "OH", "length_ang": 1.716, "bond_order": 0.65, "charge": -0.83, "hydrogen_bonds_accepted": 1, "angle_from_the_leaving_atom": 124}, {"atoms": "Si2–F4", "group": "F", "length_ang": 2.134, "bond_order": 0.2, "charge": -0.62, "hydrogen_bonds_accepted": 1, "angle_from_the_leaving_atom": 89}, {"atoms": "Si2–H10", "group": "H", "length_ang": 1.517, "bond_order": 0.84, "charge": -0.24, "angle_from_the_leaving_atom": 95}, {"atoms": "Si2–H11", "group": "H", "length_ang": 1.481, "bond_order": 0.89, "charge": -0.18, "angle_from_the_leaving_atom": 116}], "other_changing_bonds": [{"atoms": "F4–H17", "length_ang": 1.245, "bond_order": 0.32}, {"atoms": "O5–H17", "length_ang": 1.12, "bond_order": 0.51}]}, {"point": "intermediate 1", "what": "an adduct", "molecules": "SbSiH₅OF⁻ + 2 H₃O⁺ + 2 H₂O", "free_energy_at_25_C_kJ_per_mol": {"ωB97M-V": 62.5, "PBE0-D3(BJ)": 65.9, "r²SCAN-D4": 62.6, "LC-ωPBE-D3(BJ)": 68.5, "ωB97M-V in C-PCM": 79.8}, "energy_without_thermal_terms_by_ωB97M-V_kJ_per_mol": -13.0, "centre": "Si2", "centre's_charge": 0.94, "centre's_neighbours": [{"atoms": "Si2–Sb3", "group": "SbH₂, which leaves", "length_ang": 2.617, "bond_order": 0.94, "charge": 0.12}, {"atoms": "Si2–O1", "group": "OH", "length_ang": 1.737, "bond_order": 0.62, "charge": -0.83, "hydrogen_bonds_accepted": 1, "angle_from_the_leaving_atom": 125}, {"atoms": "Si2–F4", "group": "F", "length_ang": 1.86, "bond_order": 0.33, "charge": -0.62, "hydrogen_bonds_accepted": 1, "angle_from_the_leaving_atom": 92}, {"atoms": "Si2–H10", "group": "H", "length_ang": 1.535, "bond_order": 0.8, "charge": -0.28, "angle_from_the_leaving_atom": 91}, {"atoms": "Si2–H11", "group": "H", "length_ang": 1.489, "bond_order": 0.88, "charge": -0.2, "angle_from_the_leaving_atom": 116}]}, {"point": "saddle 2", "what": "Between the two ends of its descents, Si2–Sb3 breaks and H19 moves from O6 to Sb3.", "unstable_mode_per_cm": "128i", "that_mode_mostly_changes": ["Sb3–H19"], "free_energy_at_25_C_kJ_per_mol": {"ωB97M-V": 71.2, "PBE0-D3(BJ)": 79.4, "r²SCAN-D4": 78.3, "LC-ωPBE-D3(BJ)": 85.6, "ωB97M-V in C-PCM": 86.6}, "energy_without_thermal_terms_by_ωB97M-V_kJ_per_mol": 6.9, "centre": "Si2", "centre's_charge": 1.36, "centre's_neighbours": [{"atoms": "Si2–Sb3", "group": "SbH₂, which leaves", "length_ang": 3.498, "bond_order": 0.22, "charge": -0.46}, {"atoms": "Si2–O1", "group": "OH", "length_ang": 1.669, "bond_order": 0.7, "charge": -0.86, "hydrogen_bonds_accepted": 1, "angle_from_the_leaving_atom": 78}, {"atoms": "Si2–F4", "group": "F", "length_ang": 1.651, "bond_order": 0.56, "charge": -0.6, "hydrogen_bonds_accepted": 1, "angle_from_the_leaving_atom": 175}, {"atoms": "Si2–H10", "group": "H", "length_ang": 1.469, "bond_order": 0.89, "charge": -0.18, "angle_from_the_leaving_atom": 76}, {"atoms": "Si2–H11", "group": "H", "length_ang": 1.469, "bond_order": 0.88, "charge": -0.2, "angle_from_the_leaving_atom": 82}], "other_changing_bonds": [{"atoms": "Sb3–H19", "length_ang": 2.652, "bond_order": 0.09}]}, {"point": "the products' complex", "molecules": "SiH₃OF + SbH₃ + H₃O⁺ + 3 H₂O", "free_energy_at_25_C_kJ_per_mol": {"ωB97M-V": -75.6, "PBE0-D3(BJ)": -56.6, "r²SCAN-D4": -63.5, "LC-ωPBE-D3(BJ)": -65.8, "ωB97M-V in C-PCM": -71.4}, "energy_without_thermal_terms_by_ωB97M-V_kJ_per_mol": -124.8, "centre": "Si2", "centre's_charge": 1.45, "centre's_neighbours": [{"atoms": "Si2–Sb3", "group": "SbH₃, which leaves", "length_ang": 4.221, "bond_order": 0, "charge": 0.35}, {"atoms": "Si2–O1", "group": "OH", "length_ang": 1.636, "bond_order": 0.77, "charge": -0.89, "hydrogen_bonds_accepted": 1}, {"atoms": "Si2–F4", "group": "F", "length_ang": 1.625, "bond_order": 0.61, "charge": -0.59, "hydrogen_bonds_accepted": 0}, {"atoms": "Si2–H10", "group": "H", "length_ang": 1.472, "bond_order": 0.88, "charge": -0.19}, {"atoms": "Si2–H11", "group": "H", "length_ang": 1.471, "bond_order": 0.89, "charge": -0.19}]}], "barrier": {"at_25_C_kJ_per_mol": {"ωB97M-V": 71.2, "PBE0-D3(BJ)": 79.4, "r²SCAN-D4": 78.3, "LC-ωPBE-D3(BJ)": 85.6, "ωB97M-V in C-PCM": 86.6}, "range_over_the_methods_kJ_per_mol": 15.4, "that_range_as_percent_of_ωB97M-V's_barrier": 22, "by_ωB97M-V_it_runs": "from the separate reactants to saddle 2", "its_parts_by_ωB97M-V_kJ_per_mol": {"energy_in_a_vacuum": 91.3, "the_continuum": -84.5, "zero_point_energy": 15.5, "thermal_enthalpy": 1.6, "minus_T_times_entropy": 47.3}, "the_same_rise_by_the_structures'_B3LYP-D4_kJ_per_mol": 92.5}, "rates": [{"celsius": 25, "barrier_by_ωB97M-V_kJ_per_mol": 71.2, "log10_of_the_rate_per_second_with_1_mol_per_L_of_etchant_with_its_parts_together": {"ωB97M-V": 0.3, "PBE0-D3(BJ)": -1.1, "r²SCAN-D4": -0.9, "LC-ωPBE-D3(BJ)": -2.2, "ωB97M-V in C-PCM": -2.4}}, {"celsius": 80, "barrier_by_ωB97M-V_kJ_per_mol": 80.6, "log10_of_the_rate_per_second_with_1_mol_per_L_of_etchant_with_its_parts_together": {"ωB97M-V": 0.9, "PBE0-D3(BJ)": -0.3, "r²SCAN-D4": -0.1, "LC-ωPBE-D3(BJ)": -1.2, "ωB97M-V in C-PCM": -1.3}}], "another_path": {"mechanism": "associative: the centre takes a new group, and the bond breaks afterwards", "points": ["the reactants' complex", "saddle 1", "intermediate 1", {"point": "saddle 3", "what": "Between the two ends of its descents, Si2–Sb3 breaks.", "unstable_mode_per_cm": "44i", "that_mode_mostly_changes": ["Si2–Sb3"], "free_energy_at_25_C_kJ_per_mol": {"ωB97M-V": 76.7, "PBE0-D3(BJ)": 85.2, "r²SCAN-D4": 81.0, "LC-ωPBE-D3(BJ)": 90.6, "ωB97M-V in C-PCM": 89.6}, "energy_without_thermal_terms_by_ωB97M-V_kJ_per_mol": 14.2, "centre": "Si2", "centre's_charge": 1.41, "centre's_neighbours": [{"atoms": "Si2–Sb3", "group": "SbH₂, which leaves", "length_ang": 3.696, "bond_order": 0.13, "charge": -0.54}, {"atoms": "Si2–O1", "group": "OH", "length_ang": 1.674, "bond_order": 0.67, "charge": -0.85, "hydrogen_bonds_accepted": 2, "angle_from_the_leaving_atom": 69}, {"atoms": "Si2–F4", "group": "F", "length_ang": 1.634, "bond_order": 0.6, "charge": -0.58, "hydrogen_bonds_accepted": 1, "angle_from_the_leaving_atom": 170}, {"atoms": "Si2–H10", "group": "H", "length_ang": 1.469, "bond_order": 0.89, "charge": -0.18, "angle_from_the_leaving_atom": 78}, {"atoms": "Si2–H11", "group": "H", "length_ang": 1.469, "bond_order": 0.89, "charge": -0.18, "angle_from_the_leaving_atom": 80}]}, {"point": "intermediate 2", "what": "an intermediate with the bond broken and a new group on the centre", "molecules": "SiH₃OF + SbH₂⁻ + 2 H₃O⁺ + 2 H₂O", "free_energy_at_25_C_kJ_per_mol": {"ωB97M-V": 49.1, "PBE0-D3(BJ)": 56.3, "r²SCAN-D4": 51.8, "LC-ωPBE-D3(BJ)": 63.3, "ωB97M-V in C-PCM": 59.2}, "energy_without_thermal_terms_by_ωB97M-V_kJ_per_mol": -14.6, "centre": "Si2", "centre's_charge": 1.46, "centre's_neighbours": [{"atoms": "Si2–Sb3", "group": "SbH₂, which leaves", "length_ang": 5.399, "bond_order": 0, "charge": -0.47}, {"atoms": "Si2–O1", "group": "OH", "length_ang": 1.642, "bond_order": 0.77, "charge": -0.87, "hydrogen_bonds_accepted": 1, "angle_from_the_leaving_atom": 54}, {"atoms": "Si2–F4", "group": "F", "length_ang": 1.622, "bond_order": 0.61, "charge": -0.59, "hydrogen_bonds_accepted": 0, "angle_from_the_leaving_atom": 58}, {"atoms": "Si2–H10", "group": "H", "length_ang": 1.473, "bond_order": 0.89, "charge": -0.19, "angle_from_the_leaving_atom": 137}, {"atoms": "Si2–H11", "group": "H", "length_ang": 1.47, "bond_order": 0.9, "charge": -0.18, "angle_from_the_leaving_atom": 108}], "imaginary_modes_counted_as_real_per_cm": ["42i"]}, {"point": "saddle 4", "what": "Between the two ends of its descents, H21 moves from O7 to Sb3.", "unstable_mode_per_cm": "1127i", "that_mode_mostly_changes": ["O7–H21", "Sb3–H21"], "free_energy_at_25_C_kJ_per_mol": {"ωB97M-V": 49.5, "PBE0-D3(BJ)": 56.0, "r²SCAN-D4": 47.2, "LC-ωPBE-D3(BJ)": 61.6, "ωB97M-V in C-PCM": 57.8}, "energy_without_thermal_terms_by_ωB97M-V_kJ_per_mol": -4.8, "centre": "Si2", "centre's_charge": 1.46, "centre's_neighbours": [{"atoms": "Si2–Sb3", "group": "SbH₂, which leaves", "length_ang": 4.712, "bond_order": 0, "charge": -0.31}, {"atoms": "Si2–O1", "group": "OH", "length_ang": 1.638, "bond_order": 0.78, "charge": -0.88, "hydrogen_bonds_accepted": 1, "angle_from_the_leaving_atom": 69}, {"atoms": "Si2–F4", "group": "F", "length_ang": 1.624, "bond_order": 0.61, "charge": -0.59, "hydrogen_bonds_accepted": 0, "angle_from_the_leaving_atom": 51}, {"atoms": "Si2–H10", "group": "H", "length_ang": 1.474, "bond_order": 0.88, "charge": -0.19, "angle_from_the_leaving_atom": 151}, {"atoms": "Si2–H11", "group": "H", "length_ang": 1.47, "bond_order": 0.9, "charge": -0.18, "angle_from_the_leaving_atom": 91}], "other_changing_bonds": [{"atoms": "Sb3–H21", "length_ang": 2.09, "bond_order": 0.49}, {"atoms": "O7–H21", "length_ang": 1.202, "bond_order": 0.43}]}, "the products' complex"], "barrier_at_25_C_kJ_per_mol": {"ωB97M-V": 76.7, "PBE0-D3(BJ)": 85.2, "r²SCAN-D4": 81.0, "LC-ωPBE-D3(BJ)": 90.6, "ωB97M-V in C-PCM": 89.6}}, "other_minima": [{"point": "intermediate 3", "what": "an adduct", "molecules": "SbSiH₆OF + H₃O⁺ + 3 H₂O", "free_energy_at_25_C_kJ_per_mol": {"ωB97M-V": 16.7, "PBE0-D3(BJ)": 22.7, "r²SCAN-D4": 26.0, "LC-ωPBE-D3(BJ)": 19.3, "ωB97M-V in C-PCM": 24.7}, "energy_without_thermal_terms_by_ωB97M-V_kJ_per_mol": -47.4, "centre": "Si2", "centre's_charge": 0.87, "centre's_neighbours": [{"atoms": "Si2–Sb3", "group": "SbH₂, which leaves", "length_ang": 2.601, "bond_order": 0.98, "charge": 0.17}, {"atoms": "Si2–O1", "group": "OH₂", "length_ang": 2.173, "bond_order": 0.27, "charge": -0.73, "hydrogen_bonds_accepted": 0, "angle_from_the_leaving_atom": 88}, {"atoms": "Si2–F4", "group": "F", "length_ang": 1.727, "bond_order": 0.47, "charge": -0.62, "hydrogen_bonds_accepted": 1, "angle_from_the_leaving_atom": 97}, {"atoms": "Si2–H10", "group": "H", "length_ang": 1.477, "bond_order": 0.91, "charge": -0.16, "angle_from_the_leaving_atom": 121}, {"atoms": "Si2–H11", "group": "H", "length_ang": 1.478, "bond_order": 0.91, "charge": -0.18, "angle_from_the_leaving_atom": 118}]}], "net_reaction": {"about": "That bond's reaction with the neutral reagent, between separate molecules in the continuum with no explicit water, each at 1 mol/L but for water, which is pure. Against eight measured equilibria, ωB97M-V's net reactions are 28 kJ/mol (109%) too favourable for the four in which HF replaces a borate's OH, and 6 (47%) off on average for the rest. Against the NBS tables (Wagman et al., J. Phys. Chem. Ref. Data 11, Suppl. 2, 1982), ωB97M-V in SMD hydrates a lone HF 14 kJ/mol (43%) too weakly, and a water 4 kJ/mol (16%) too strongly, which by itself makes the side with HF too high.", "smiles": "F + O[SiH2][SbH2] >> O[SiH2]F + [SbH3]", "free_energy_at_25_C_kJ_per_mol": {"ωB97M-V": -119.9, "PBE0-D3(BJ)": -100.8, "r²SCAN-D4": -116.6, "LC-ωPBE-D3(BJ)": -110.1, "CCSD(T)": -115.3, "ωB97M-V in C-PCM": -121.6}, "energy_without_thermal_terms_by_ωB97M-V_kJ_per_mol": -111.7}, "other_saddles_or_held_points": {"about": "These are the structures' own B3LYP-D4 energies, with no thermal terms, above the reactants' complex. None is on the paths above.", "list": [{"between": ["the reactants' complex", "intermediate 3"], "is_a_saddle": true, "energy_kJ_per_mol": 37.2, "changing_bonds_ang": ["O–H 1.32", "Si–F 2.21", "F–H 1.19", "O–H 1.56", "O–H 1.12", "O–H 1.16", "O–H 1.02"]}, {"between": ["the products' complex", "intermediate 3"], "is_a_saddle": true, "energy_kJ_per_mol": 81.7, "changing_bonds_ang": ["O–H 1.43", "Si–Sb 3.58", "Sb–H 2.58", "O–H 1.06"]}]}, "starts_in_the_search": 8032, "series": ["SiH₂(OH) bound to a dopant, in which what changes is the group that leaves", "SiH₂(OH)–SbH₂ with each etchant"], "structures_ang": {"the separate cluster": ["O -0.702 0.194 1.533", "Si -0.836 0.371 -0.122", "Sb 1.322 -0.188 -1.454", "H -0.374 -0.653 1.872", "H -1.944 -0.478 -0.640", "H -1.207 1.795 -0.306", "H 2.279 0.631 -0.284", "H 1.463 -1.673 -0.599"], "the reactants' complex": ["O 1.542 0.275 1.138", "Si 0.830 0.816 2.552", "Sb -1.706 1.333 2.327", "F 0.666 -2.413 -1.699", "O 0.862 1.683 -1.103", "O -0.435 -0.211 -2.336", "O 1.754 -2.257 0.389", "O -2.775 -0.106 -1.331", "H 1.675 -1.312 0.716", "H 1.053 -0.278 3.529", "H 1.537 2.035 3.028", "H -1.934 -0.163 1.505", "H -1.412 2.161 0.848", "H 0.002 -1.088 -2.087", "H 1.552 2.143 -1.609", "H 0.240 2.375 -0.816", "H 1.366 0.797 0.315", "H -1.387 -0.198 -1.933", "H 0.090 0.537 -1.894", "H 1.313 -2.815 1.050", "H 1.158 -2.353 -0.727", "H -2.687 -0.060 -0.361", "H -3.304 -0.903 -1.500"], "saddle 1": ["O -1.827 1.070 -0.001", "Si -1.250 1.835 -1.425", "Sb 1.194 2.668 -1.717", "F -0.575 -0.152 -1.812", "O 1.063 -1.521 -0.795", "O -0.610 -2.903 0.801", "O 1.860 0.107 1.205", "O -0.663 -0.412 1.679", "H -2.344 1.681 0.549", "H -1.826 3.201 -1.105", "H -1.991 1.521 -2.668", "H 2.001 1.172 -1.509", "H 1.317 3.026 -0.038", "H -0.308 -3.590 1.417", "H -1.414 -3.256 0.384", "H 1.526 -0.966 -0.110", "H 0.303 -0.854 -1.275", "H 0.536 -2.186 -0.274", "H -0.733 -1.380 1.407", "H 2.561 -0.054 1.858", "H 2.006 1.005 0.857", "H -1.145 0.162 0.957", "H 0.317 -0.175 1.614"], "intermediate 1": ["O -1.852 1.056 0.043", "Si -1.227 1.712 -1.438", "Sb 1.200 2.631 -1.782", "F -0.667 -0.033 -1.753", "O 1.072 -1.480 -0.739", "O -0.573 -2.898 0.748", "O 1.818 0.123 1.208", "O -0.726 -0.416 1.711", "H -2.302 1.734 0.570", "H -1.721 3.117 -1.065", "H -2.054 1.564 -2.667", "H 2.076 1.158 -1.667", "H 1.376 2.925 -0.094", "H -0.247 -3.600 1.336", "H -1.348 -3.269 0.293", "H 1.513 -0.911 -0.033", "H 0.384 -0.863 -1.192", "H 0.522 -2.157 -0.234", "H -0.776 -1.375 1.424", "H 2.547 -0.048 1.828", "H 1.952 1.024 0.862", "H -1.214 0.174 0.979", "H 0.246 -0.168 1.663"], "saddle 2": ["O -1.526 0.600 -0.399", "Si -2.013 -0.927 0.069", "Sb -1.955 0.805 3.107", "F -2.061 -1.617 -1.430", "O 2.400 0.832 -0.009", "O 1.333 -0.316 1.998", "O 0.555 0.867 -1.927", "O 0.265 -1.328 -3.172", "H -1.470 1.228 0.349", "H -3.399 -1.007 0.548", "H -1.009 -1.743 0.763", "H -0.336 1.195 3.593", "H -2.024 2.281 2.199", "H -0.529 -1.680 -2.728", "H 1.146 -1.242 1.748", "H 3.223 0.364 -0.239", "H 2.672 1.740 0.215", "H 1.745 0.171 1.174", "H 0.456 0.107 2.252", "H -0.285 0.843 -1.358", "H 0.539 -0.026 -2.456", "H 0.957 -1.993 -3.026", "H 1.317 0.844 -1.274"], "the products' complex": ["O -0.876 -1.352 0.560", "Si 0.075 -2.356 1.434", "Sb 2.326 0.230 -1.029", "F -0.817 -3.624 1.918", "O -1.460 1.475 -1.765", "O 0.567 2.481 1.755", "O -1.424 1.202 0.762", "O -0.919 -1.230 -2.085", "H -0.909 -1.406 -0.440", "H 1.169 -2.915 0.622", "H 0.490 -1.654 2.657", "H 4.021 0.425 -0.817", "H 2.064 1.917 -0.831", "H -1.464 1.400 -0.256", "H 0.667 2.325 2.708", "H -1.330 0.533 -2.029", "H -2.322 1.733 -2.128", "H -0.018 -1.341 -2.435", "H 1.375 2.117 1.352", "H -0.629 1.710 1.167", "H 2.110 -0.041 0.656", "H -1.476 -1.845 -2.590", "H -1.219 0.218 0.816"], "saddle 3": ["O -0.296 -0.020 1.022", "Si -0.742 -1.625 1.179", "Sb -0.387 -0.023 4.491", "F -0.849 -2.074 -0.388", "O 2.156 0.598 -0.189", "O 1.794 0.009 -2.551", "O -0.817 -0.272 -2.615", "O -1.240 1.510 -0.831", "H -0.244 0.354 1.955", "H -2.088 -1.806 1.741", "H 0.314 -2.461 1.768", "H 1.145 0.771 4.625", "H -1.199 1.505 4.535", "H -0.919 0.973 -0.022", "H 0.797 -0.103 -2.666", "H 2.854 0.056 0.215", "H 1.329 0.386 0.303", "H 1.978 0.272 -1.507", "H 2.075 0.751 -3.117", "H -1.289 -0.289 -3.465", "H -1.031 -1.106 -2.155", "H -1.160 0.864 -1.629", "H -2.182 1.729 -0.702"], "intermediate 2": ["O -1.171 1.026 0.812", "Si -1.318 2.358 1.761", "Sb 3.265 0.392 -0.310", "F 0.143 2.756 2.344", "O 0.855 -2.069 -0.232", "O -0.680 -1.588 -2.324", "O -0.041 0.816 -1.496", "O -0.684 -1.421 1.770", "H -1.039 0.124 1.220", "H -2.168 2.086 2.932", "H -1.755 3.465 0.899", "H 2.614 1.950 0.057", "H 3.567 0.878 -1.939", "H 0.267 -1.862 0.573", "H -0.369 -1.863 -3.203", "H 0.266 -2.004 -1.048", "H 1.531 -1.296 -0.307", "H -0.234 -1.432 2.633", "H -1.615 -1.853 -2.273", "H -0.360 -0.052 -1.906", "H 0.925 0.651 -1.229", "H -1.464 -1.992 1.876", "H -0.537 0.931 -0.610"], "saddle 4": ["O -1.254 1.007 0.847", "Si -0.931 2.261 1.850", "Sb 2.915 0.972 -0.548", "F 0.606 2.157 2.362", "O 0.758 -1.976 -0.021", "O -0.468 -1.843 -2.274", "O -0.195 0.808 -1.606", "O -1.081 -1.542 1.724", "H -1.277 0.081 1.207", "H -1.761 2.216 3.067", "H -1.048 3.496 1.060", "H 2.665 2.648 -0.235", "H 3.546 1.310 -2.116", "H 0.046 -1.834 0.706", "H 0.007 -2.178 -3.053", "H 0.271 -2.015 -0.923", "H 1.314 -1.161 -0.052", "H -0.810 -1.646 2.652", "H -1.354 -2.242 -2.309", "H -0.365 -0.108 -1.947", "H 0.958 0.823 -1.267", "H -1.862 -2.111 1.611", "H -0.678 0.877 -0.734"], "intermediate 3": ["O 1.009 -1.811 -1.701", "Si 1.594 -1.070 0.257", "Sb -0.771 -1.744 1.102", "F 2.162 -0.391 1.740", "O -0.034 2.605 0.372", "O -1.950 1.245 -0.660", "O -0.768 -0.160 -2.794", "O 0.642 1.690 2.590", "H 0.662 -2.718 -1.710", "H 2.666 -2.075 0.109", "H 1.713 0.177 -0.527", "H -0.171 -2.261 2.626", "H -0.641 -3.326 0.450", "H 1.226 0.917 2.417", "H 0.732 2.501 -0.222", "H -0.808 2.061 -0.030", "H -2.241 0.553 -0.037", "H -2.741 1.774 -0.855", "H -1.238 0.333 -2.085", "H -1.466 -0.598 -3.305", "H 0.309 -1.240 -2.134", "H -0.121 1.337 3.077", "H 0.235 2.201 1.322"]}, "run_times": ["search by a learned potential (OrbMol-v2) plus a model of solvation, 2 runs (15 to 23 atoms): 392 to 1,038 s each on 16 vCPUs (AMD EPYC).", "convergence of saddles, with the descents to their ends, by B3LYP-D4 in C-PCM water, in PySCF, 8 runs (23 atoms): 400 to 1,801 s each on 8 vCPUs (AMD EPYC, Intel Xeon).", "relaxation of the lowest candidates by B3LYP-D4 in C-PCM water, in PySCF, 7 runs (23 atoms): 43 to 698 s each on 8 vCPUs (AMD EPYC).", "vibrations by B3LYP-D4 in C-PCM water, in PySCF, 9 runs (23 atoms): 429 to 626 s each on 16 vCPUs (AMD EPYC, Intel Xeon).", "def2-TZVPD single points in PySCF, in four functionals in SMD water, and in ωB97M-V also in C-PCM and a vacuum, 17 runs (2 to 23 atoms): 11 to 716 s each on 4 vCPUs (AMD EPYC, Intel Xeon).", "search by a learned potential (OrbMol-v2) plus a model of solvation, 4 runs (2 to 8 atoms): 11 to 99 s each on 4 vCPUs (AMD EPYC).", "relaxation of the lowest candidates by B3LYP-D4 in C-PCM water, in PySCF, 5 runs (2 to 15 atoms): 12 to 165 s each on 4 vCPUs (AMD EPYC, Intel Xeon).", "vibrations by B3LYP-D4 in C-PCM water, in PySCF, 5 runs (2 to 15 atoms): 7 to 311 s each on 4 vCPUs (AMD EPYC)."]}